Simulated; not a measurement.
{"subject": "A step of wet etching: the Ge–Si bond of Ge(GeH₃)(SiH₃)(OH)–SiH₃, attacked in water by F⁻, with 3 further water molecules", "context": "The cluster is a free molecule that stands for one site of SiGe, with no lattice to hold it. The etchant is met in ammonium fluoride and buffered HF. Clusters and etchants are crossed systematically, so this needn't be a workable etch, and one step's rate isn't a film's etch rate.", "cluster_smiles": "[OH][Ge:1]([SiH3])([GeH3])[SiH3:2]", "etchant_smiles": "[F-:3]", "numbered_atoms": "1 is the centre, 2 leaves it, and 3 or an atom like it attacks. Protons on N, O, S and halogens are free to move, so the names are of the starting forms.", "total_charge": -1, "method": {"search": "A learned potential (OrbMol-v2), with a correction for the solvent that we fitted to DFT, searched at random for the complexes, intermediates and saddles, with protons passing directly or by way of the other molecules. It kept only paths on which the named etchant breaks the named bond, though a water may bind the centre too, and which leave the cluster's other bonds whole. So an attack by another of the molecules, on another bond or on a capping group may be faster. Most of that search ran on a quicker network that we taught to copy the potential, which then refined the lowest. All structures are closed shells, so no path by way of radicals, or of the solid's own electrons and holes, was searched.", "structures_and_vibrations": "B3LYP-D4 in PySCF, in a C-PCM continuum of water with SMD's radii (but at least 2 Å for metals), then converged the lowest candidates, followed each saddle downhill to both its ends by relaxations in short steps, and gave the vibrations, by differences of its forces. Its basis is def2-SVP on H to F, and def2-TZVP on heavier atoms without the main groups' f functions, with diffuse functions on N, chalcogens and halogens. Every structure, vibration and energy here is from DFT or beyond. ", "energies": "Final energies are single points by PySCF, in the def2-TZVPD basis with density fitting, in SMD's continuum of water at 25 °C, with SMD18's radii for Br and I and at least 2 Å for each metal. Elements past Kr have def2's scalar-relativistic core potentials, and there is no other relativity, no spin–orbit coupling and no counterpoise correction. The second continuum is C-PCM, with 1.2 times the van der Waals radii (1.32 Å for H, and at least 2.4 Å for metals) and no surface tensions. The values in a vacuum are on the same structures. There most ions with two or more negative charges don't bind their last electrons, which only the basis holds in. CCSD(T) is a composite estimate of its basis limit in a vacuum, with ωB97M-V's solvation energy added: Hartree–Fock in quadruple zeta, MP2's correlation extrapolated from triple and quadruple zeta (both by PySCF), and Psi4's DLPNO-CCSD(T) less its local MP2 in triple zeta, with its normal cut-offs, but for a tight one on pairs and looser ones on triples. The bases are jun-cc-pV(n+d)Z for H, B to F and Al to Cl, cc-pwCVnZ for the d block, and aug-cc-pwCVnZ less its highest diffuse shell for the heavier p block, with core potentials from Cu on. The d block's outer cores and the heavier p block's d shells are correlated, and other cores are frozen. On 14 small reactions of ours, the local approximation was 0.014 eV (0.6% of their mean size) from canonical CCSD(T) on average, and at most 0.04 eV (3%), and bound every complex a little too weakly. ωB97M-V was repeated in def2-QZVPPD, as a check of the basis. Psi4 repeated ωB97M-V as a second code, with PCMSolver's IEF-PCM on the same spheres, in the median of five tilings. It began from PySCF's orbitals in a small basis, and took from PySCF SMD's surface tensions and any core potentials' integrals.", "charges_and_bond_orders": "Charges, Wiberg's bond orders (both in intrinsic atomic orbitals) and frontier levels are ωB97M-V's in SMD. Atoms are numbered by their lines in that point's own structure, and angles are in degrees.", "free_energies": "A free energy adds to each method's energy the zero-point and thermal terms of a rigid rotor and harmonic oscillator, with Grimme's free-rotor entropy for soft modes, at 1 mol/L. Each state is the lowest arrangement that was found for it, with no symmetry number or entropy of conformers, so values are for one bond. Changes of conformer and of hydrogen bonds, the moves of protons away from an intermediate's centre or within the reactants' and products' complexes, and a metal's uptake of water are all taken to be fast.", "barriers_and_rates": "The barrier is the largest rise in free energy along the path, from the separate reactants, their complex, or any intermediate that is reached before that rise's top. B3LYP-D4, with estimated thermal terms, judges which minima off the path are so reached. But where such a minimum seemed deep enough to raise the barrier, and its way in lay within about 30 kJ/mol of that top, ωB97M-V at 25 °C settles it for all methods. Every method's barrier is along the path that is lowest by ωB97M-V, which needn't be its own lowest. Rates are Eyring's, with no tunnelling or recrossing. The continuum is that of pure water at 25 °C at every temperature, which is a rough stand-in for a hot or concentrated bath, and its own entropy is counted in the energy. Bringing molecules together costs a gas's entropy here, so a barrier from the separate reactants probably grows too fast with temperature, by roughly 15 kJ/mol in 100 K, and these rates give no reliable activation energy."}, "known_errors": "These calculations missed their check against measurements, in every method. On 31 measured rates of molecules in water, ωB97M-V's barriers are 13 kJ/mol (17%) off on average, which is over a hundredfold in rate. It orders 49 of 53 clearly different pairs of molecules' rates rightly, but its differences are about as far off as the measured ones are large. Against 19 etch rates of Si, Ge and their compounds, each taken as one site's barrier, it's 27 kJ/mol (30%) off, and orders only 16 of 21 clear pairs rightly, so it doesn't predict selectivities. Its 22 activation energies are 30 kJ/mol (51%) too low on average. No molecule tested an oxidation, fluoride's attack on Si, or any bond of Si or Ge but Si–O, and nothing tested HfO₂, ZrO₂, a low-k film or any III–V compound but AlN. For bonds of Ge, ωB97M-V rightly makes SiGe slower than Si in TMAH, but with a barrier 40 kJ/mol (46%) too high. That of Ge in H₂O₂ is 57 (83%) too high, which wrongly makes it slower than Si there, though it really etches far faster. In our own tests, three new searches in place of the one, with an earlier and less thorough way of following them up, moved 102 barriers by 4 kJ/mol (6%) on average, 13 of them by over 10, and by at most 26. Converging and vibrating the structures again in a triple-zeta basis on every atom moved 21 smaller cases' barriers by 1.2 kJ/mol (1.4%) on average, and by at most 4. The forces leave out the grid's response. Adding it, on a finer grid, moved 34 structures' free energies by 0.3 kJ/mol on average (0.4% of a typical barrier), and by at most 3.", "separate_reactants": {"about": "The zero of every level is the cluster alone at 1 mol/L, and the etchant together with its waters at 1 mol/L, each in the continuum.", "cluster": {"centre": "Ge2", "centre's_charge": 0.37, "centre's_neighbours": [{"atoms": "Ge2–Si4", "group": "SiH₃, which leaves", "length_ang": 2.404, "bond_order": 0.96, "charge": 0.42}, {"atoms": "Ge2–O1", "group": "OH", "length_ang": 1.852, "bond_order": 0.73, "charge": -0.89, "hydrogen_bonds_accepted": 0, "angle_from_the_leaving_atom": 107}, {"atoms": "Ge2–Si3", "group": "SiH₃", "length_ang": 2.397, "bond_order": 0.97, "charge": 0.44, "angle_from_the_leaving_atom": 113}, {"atoms": "Ge2–Ge5", "group": "GeH₃", "length_ang": 2.45, "bond_order": 0.95, "charge": 0.27, "angle_from_the_leaving_atom": 113}], "highest_filled_eV": -9.115, "lowest_empty_eV": 0.834}, "etchant_with_its_waters": {"molecules": "F⁻ + 3 H₂O", "highest_filled_eV": -11.043, "imaginary_modes_counted_as_real_per_cm": ["44i"]}}, "mechanism": "direct: no adduct of the new group was found to lie on the path", "lowest_path_found": [{"point": "the reactants' complex", "molecules": "Ge₂Si₂H₁₀O + F⁻ + 3 H₂O", "free_energy_at_25_C_kJ_per_mol": {"ωB97M-V": 26.5, "PBE0-D3(BJ)": 24.1, "r²SCAN-D4": 21.0, "LC-ωPBE-D3(BJ)": 28.8, "ωB97M-V in C-PCM": 28.3}, "energy_without_thermal_terms_by_ωB97M-V_kJ_per_mol": -43.8, "centre": "Ge2", "centre's_charge": 0.36, "centre's_neighbours": [{"atoms": "Ge2–Si5", "group": "SiH₃, which leaves", "length_ang": 2.403, "bond_order": 0.96, "charge": 0.42}, {"atoms": "Ge2–O1", "group": "OH", "length_ang": 1.838, "bond_order": 0.75, "charge": -0.88, "hydrogen_bonds_accepted": 1, "angle_from_the_leaving_atom": 108}, {"atoms": "Ge2–Si3", "group": "SiH₃", "length_ang": 2.398, "bond_order": 0.97, "charge": 0.43, "angle_from_the_leaving_atom": 112}, {"atoms": "Ge2–Ge4", "group": "GeH₃", "length_ang": 2.452, "bond_order": 0.95, "charge": 0.25, "angle_from_the_leaving_atom": 113}]}, {"point": "held point 1", "what": "No lower saddle was found for this part, in which Ge2–F6 forms and Ge2–Si5 breaks. In its place this is the structure relaxed with Ge2–Si5 held apart, from which DFT falls to the bonded side when it's let go.", "force_left_on_that_bond_eV_per_ang": 0.15, "free_energy_at_25_C_kJ_per_mol": {"ωB97M-V": 140.4, "PBE0-D3(BJ)": 145.9, "r²SCAN-D4": 140.9, "LC-ωPBE-D3(BJ)": 162.1, "ωB97M-V in C-PCM": 138.4}, "energy_without_thermal_terms_by_ωB97M-V_kJ_per_mol": 77.5, "centre": "Ge2", "centre's_charge": 0.93, "centre's_neighbours": [{"atoms": "Ge2–Si5", "group": "SiH₃, which leaves", "length_ang": 4.305, "bond_order": 0, "charge": -0.3}, {"atoms": "Ge2–O1", "group": "OH", "length_ang": 1.815, "bond_order": 0.76, "charge": -0.86, "hydrogen_bonds_accepted": 1, "angle_from_the_leaving_atom": 90}, {"atoms": "Ge2–Si3", "group": "SiH₃", "length_ang": 2.415, "bond_order": 0.93, "charge": 0.43, "angle_from_the_leaving_atom": 65}, {"atoms": "Ge2–Ge4", "group": "GeH₃", "length_ang": 2.452, "bond_order": 0.93, "charge": 0.26, "angle_from_the_leaving_atom": 79}, {"atoms": "Ge2–F6", "group": "F", "length_ang": 1.827, "bond_order": 0.57, "charge": -0.58, "hydrogen_bonds_accepted": 1, "angle_from_the_leaving_atom": 170}]}, {"point": "intermediate 1", "what": "an intermediate with the bond broken and a new group on the centre", "molecules": "Ge₂SiH₇OF + SiH₃⁻ + 3 H₂O", "free_energy_at_25_C_kJ_per_mol": {"ωB97M-V": 135.3, "PBE0-D3(BJ)": 139.3, "r²SCAN-D4": 135.7, "LC-ωPBE-D3(BJ)": 155.5, "ωB97M-V in C-PCM": 127.6}, "energy_without_thermal_terms_by_ωB97M-V_kJ_per_mol": 63.9, "centre": "Ge2", "centre's_charge": 0.9, "centre's_neighbours": [{"atoms": "Ge2–Si5", "group": "SiH₃, which leaves", "length_ang": 3.664, "bond_order": 0.08, "charge": -0.29}, {"atoms": "Ge2–O1", "group": "OH", "length_ang": 1.817, "bond_order": 0.78, "charge": -0.86, "hydrogen_bonds_accepted": 1, "angle_from_the_leaving_atom": 103}, {"atoms": "Ge2–Si3", "group": "SiH₃", "length_ang": 2.398, "bond_order": 0.94, "charge": 0.43, "angle_from_the_leaving_atom": 68}, {"atoms": "Ge2–Ge4", "group": "GeH₃", "length_ang": 2.448, "bond_order": 0.94, "charge": 0.26, "angle_from_the_leaving_atom": 74}, {"atoms": "Ge2–F6", "group": "F", "length_ang": 1.847, "bond_order": 0.54, "charge": -0.63, "hydrogen_bonds_accepted": 0, "angle_from_the_leaving_atom": 158}]}, {"point": "saddle 1", "what": "Between the two ends of its descents, H10 moves from O1 to Si5.", "unstable_mode_per_cm": "1113i", "that_mode_mostly_changes": ["O1–H10", "Si5–H10"], "free_energy_at_25_C_kJ_per_mol": {"ωB97M-V": 139.9, "PBE0-D3(BJ)": 137.8, "r²SCAN-D4": 124.9, "LC-ωPBE-D3(BJ)": 154.9, "ωB97M-V in C-PCM": 135.7}, "energy_without_thermal_terms_by_ωB97M-V_kJ_per_mol": 87.5, "centre": "Ge2", "centre's_charge": 0.91, "centre's_neighbours": [{"atoms": "Ge2–Si5", "group": "SiH₃, which leaves", "length_ang": 4.095, "bond_order": 0, "charge": -0.01}, {"atoms": "Ge2–O1", "group": "OH", "length_ang": 1.781, "bond_order": 0.86, "charge": -0.88, "hydrogen_bonds_accepted": 2, "angle_from_the_leaving_atom": 44}, {"atoms": "Ge2–Si3", "group": "SiH₃", "length_ang": 2.41, "bond_order": 0.93, "charge": 0.4, "angle_from_the_leaving_atom": 69}, {"atoms": "Ge2–Ge4", "group": "GeH₃", "length_ang": 2.447, "bond_order": 0.94, "charge": 0.26, "angle_from_the_leaving_atom": 146}, {"atoms": "Ge2–F6", "group": "F", "length_ang": 1.832, "bond_order": 0.55, "charge": -0.62, "hydrogen_bonds_accepted": 0, "angle_from_the_leaving_atom": 104}], "other_changing_bonds": [{"atoms": "O1–H10", "length_ang": 1.227, "bond_order": 0.4}, {"atoms": "Si5–H10", "length_ang": 1.851, "bond_order": 0.54}]}, {"point": "the products' complex", "molecules": "Ge₂SiH₈O₂F⁻ + SiH₄ + 2 H₂O", "free_energy_at_25_C_kJ_per_mol": {"ωB97M-V": 30.4, "PBE0-D3(BJ)": 55.4, "r²SCAN-D4": 36.3, "LC-ωPBE-D3(BJ)": 45.7, "ωB97M-V in C-PCM": 19.3}, "energy_without_thermal_terms_by_ωB97M-V_kJ_per_mol": -33.9, "centre": "Ge2", "centre's_charge": 0.93, "centre's_neighbours": [{"atoms": "Ge2–Si5", "group": "SiH₄, which leaves", "length_ang": 4.167, "bond_order": 0, "charge": 0.58}, {"atoms": "Ge2–O1", "group": "OH", "length_ang": 1.855, "bond_order": 0.67, "charge": -0.86, "hydrogen_bonds_accepted": 1}, {"atoms": "Ge2–Si3", "group": "SiH₃", "length_ang": 2.391, "bond_order": 0.93, "charge": 0.39}, {"atoms": "Ge2–Ge4", "group": "GeH₃", "length_ang": 2.44, "bond_order": 0.93, "charge": 0.23}, {"atoms": "Ge2–F6", "group": "F", "length_ang": 2.071, "bond_order": 0.31, "charge": -0.73, "hydrogen_bonds_accepted": 0}, {"atoms": "Ge2–O9", "group": "OH", "length_ang": 1.931, "bond_order": 0.55, "charge": -0.87, "hydrogen_bonds_accepted": 1}]}], "barrier": {"at_25_C_kJ_per_mol": {"ωB97M-V": 140.4, "PBE0-D3(BJ)": 145.9, "r²SCAN-D4": 140.9, "LC-ωPBE-D3(BJ)": 162.1, "ωB97M-V in C-PCM": 138.4}, "range_over_the_methods_kJ_per_mol": 23.7, "that_range_as_percent_of_ωB97M-V's_barrier": 17, "by_ωB97M-V_it_runs": "from the separate reactants to held point 1", "its_parts_by_ωB97M-V_kJ_per_mol": {"energy_in_a_vacuum": -0.4, "the_continuum": 77.9, "zero_point_energy": 4.3, "thermal_enthalpy": -2.1, "minus_T_times_entropy": 60.6}, "the_same_rise_by_the_structures'_B3LYP-D4_kJ_per_mol": 156.0, "the_same_rise_in_repeats_kJ_per_mol": {"ωB97M-V/def2-QZVPPD": 139.6, "ωB97M-V by Psi4": 140.0}}, "rates": [{"celsius": 25, "barrier_by_ωB97M-V_kJ_per_mol": 140.4, "log10_of_the_rate_per_second_with_1_mol_per_L_of_etchant": {"ωB97M-V": -11.8, "PBE0-D3(BJ)": -12.8, "r²SCAN-D4": -11.9, "LC-ωPBE-D3(BJ)": -15.6, "ωB97M-V in C-PCM": -11.5}, "log10_of_the_dilute_rate_constant_from_the_separate_reactants_by_ωB97M-V_L_per_mol_s": -11.8}, {"celsius": 80, "barrier_by_ωB97M-V_kJ_per_mol": 151.1, "log10_of_the_rate_per_second_with_1_mol_per_L_of_etchant": {"ωB97M-V": -9.5, "PBE0-D3(BJ)": -10.3, "r²SCAN-D4": -9.6, "LC-ωPBE-D3(BJ)": -12.7, "ωB97M-V in C-PCM": -9.2}}], "net_reaction": {"about": "That bond's reaction with the neutral reagent, between separate molecules in the continuum with no explicit water, each at 1 mol/L but for water, which is pure. Against eight measured equilibria, ωB97M-V's net reactions are 28 kJ/mol (109%) too favourable for the four in which HF replaces a borate's OH, and 6 (47%) off on average for the rest. Against the NBS tables (Wagman et al., J. Phys. Chem. Ref. Data 11, Suppl. 2, 1982), ωB97M-V in SMD hydrates a lone HF 14 kJ/mol (43%) too weakly, and a water 4 kJ/mol (16%) too strongly, which by itself makes the side with HF too high.", "smiles": "F + [OH][Ge]([SiH3])([SiH3])[GeH3] >> [OH][Ge]([F])([SiH3])[GeH3] + [SiH4]", "free_energy_at_25_C_kJ_per_mol": {"ωB97M-V": -60.8, "PBE0-D3(BJ)": -41.4, "r²SCAN-D4": -57.2, "LC-ωPBE-D3(BJ)": -49.4, "CCSD(T)": -48.9, "ωB97M-V in C-PCM": -57.6}, "energy_without_thermal_terms_by_ωB97M-V_kJ_per_mol": -52.3}, "other_saddles_or_held_points": {"about": "These are the structures' own B3LYP-D4 energies, with no thermal terms, above the reactants' complex. None is on the paths above.", "list": [{"between": ["the reactants' complex", "an adduct"], "is_a_saddle": false, "energy_kJ_per_mol": 38.5, "changing_bonds_ang": ["Ge–F 3.37"]}, {"between": ["the reactants' complex", "an adduct"], "is_a_saddle": true, "energy_kJ_per_mol": 94.3, "changing_bonds_ang": ["Ge–O 2.58", "F–H 1.02", "O–H 1.03", "O–H 1.41", "O–H 1.30", "O–H 1.54", "O–H 1.14"]}, {"between": ["intermediate 1", "an adduct"], "is_a_saddle": true, "energy_kJ_per_mol": 143.5, "changing_bonds_ang": ["Ge–Si 3.20"]}]}, "starts_in_the_search": 9169, "doubts": ["Some of these results are doubtful; see the notes after them."], "series": ["Ge(OH)–SiH₃, with SiH₃ or GeH₃ on the centre, in which what changes is the number of GeH₃ groups on the centre", "Ge(GeH₃)(SiH₃)(OH)–SiH₃ with each etchant"], "structures_ang": {"the separate cluster": ["O 1.771 1.108 -0.641", "Ge 0.287 0.141 -0.099", "Si 0.921 -2.104 -0.653", "Si 0.048 0.493 2.266", "Ge -1.637 0.952 -1.382", "H 1.632 2.059 -0.512", "H 2.165 -2.480 0.067", "H -0.170 -3.029 -0.253", "H 1.152 -2.228 -2.116", "H 1.267 0.031 2.982", "H -0.153 1.938 2.547", "H -1.126 -0.265 2.771", "H -2.907 0.175 -0.982", "H -1.387 0.758 -2.891", "H -1.862 2.452 -1.104"], "the reactants' complex": ["O 0.947 1.131 0.590", "Ge 0.663 -0.677 0.765", "Si 0.854 -1.001 3.133", "Ge -1.589 -1.220 -0.039", "Si 2.395 -1.815 -0.451", "F 0.377 1.992 -1.775", "O -2.110 2.430 -1.199", "O -1.308 2.477 1.518", "O 0.214 0.099 -3.543", "H 0.770 1.442 -0.346", "H 0.645 -2.436 3.461", "H -0.167 -0.190 3.845", "H 2.203 -0.593 3.605", "H -1.806 -0.733 -1.486", "H -1.787 -2.751 -0.005", "H -2.657 -0.568 0.861", "H 2.319 -1.507 -1.901", "H 3.728 -1.396 0.058", "H 2.251 -3.283 -0.261", "H -1.159 2.260 -1.461", "H -2.560 1.586 -1.356", "H -0.463 2.010 1.323", "H -1.730 2.515 0.632", "H -0.315 -0.590 -3.113", "H 0.284 0.819 -2.856"], "held point 1": ["O -0.851 1.094 0.903", "Ge 0.418 0.979 -0.389", "Si 2.636 0.919 0.565", "Ge -0.360 -0.478 -2.200", "Si 1.630 -2.876 1.094", "F 0.231 2.678 -1.037", "O -0.242 -0.697 2.833", "O -2.480 3.080 -1.857", "O -3.305 0.909 -0.264", "H -0.669 0.455 1.646", "H 3.375 -0.240 0.015", "H 3.323 2.179 0.172", "H 2.540 0.842 2.040", "H -1.241 -1.576 -1.581", "H 0.856 -1.106 -2.900", "H -1.176 0.357 -3.202", "H 1.822 -2.917 -0.420", "H 1.189 -4.330 1.263", "H 3.096 -3.078 1.471", "H 0.325 -1.341 2.302", "H -1.012 -1.222 3.105", "H -2.840 2.319 -1.348", "H -1.528 3.056 -1.653", "H -2.441 0.906 0.222", "H -3.298 0.089 -0.781"], "intermediate 1": ["O 1.037 0.074 1.681", "Ge 0.639 -1.389 0.678", "Si -1.330 -2.369 1.635", "Ge 1.300 -1.065 -1.657", "Si -2.408 -0.355 -1.074", "F 1.981 -2.517 1.259", "O -1.059 1.825 1.138", "O 2.759 1.725 0.341", "O 0.608 3.136 -0.595", "H -0.330 1.279 1.513", "H -2.075 -1.350 2.409", "H -0.886 -3.443 2.569", "H -2.173 -2.983 0.585", "H 0.700 0.229 -2.223", "H 2.841 -0.977 -1.682", "H 0.843 -2.275 -2.488", "H -1.943 -1.515 -1.944", "H -3.851 -0.817 -0.890", "H -2.659 0.641 -2.205", "H -1.502 1.165 0.537", "H 1.723 0.634 1.233", "H 2.049 2.281 -0.068", "H 3.171 1.253 -0.400", "H -0.058 2.734 0.022", "H 0.624 4.079 -0.374"], "saddle 1": ["O -0.616 0.119 0.299", "Ge 0.370 -1.213 -0.355", "Si -0.590 -2.122 -2.370", "Ge 2.746 -0.657 -0.186", "Si -3.410 0.231 -0.986", "F 0.123 -2.559 0.863", "O 1.873 2.090 2.765", "O 0.729 2.453 0.299", "O -0.399 0.366 3.044", "H -1.734 0.169 -0.202", "H 0.284 -3.220 -2.858", "H -1.948 -2.657 -2.101", "H -0.658 -1.056 -3.400", "H 3.030 0.569 -1.073", "H 3.598 -1.847 -0.667", "H 3.095 -0.330 1.278", "H -4.340 -0.926 -0.694", "H -3.462 0.264 -2.498", "H -4.296 1.408 -0.641", "H 1.539 2.261 1.848", "H 2.620 1.485 2.642", "H 0.213 1.600 0.253", "H 1.376 2.387 -0.419", "H 0.389 0.946 3.086", "H -0.530 0.239 2.073"], "the products' complex": ["O -1.647 -0.435 1.986", "Ge -0.831 0.548 0.641", "Si -1.409 -0.090 -1.589", "Ge 0.111 2.680 1.363", "Si 2.666 0.864 -1.603", "F -2.644 1.546 0.579", "O -1.910 -3.055 1.067", "O 0.682 -3.053 -0.055", "O 0.762 -0.538 0.767", "H -2.527 -0.042 2.109", "H -1.527 1.125 -2.437", "H -2.728 -0.776 -1.576", "H -0.419 -1.000 -2.225", "H 1.615 2.578 1.706", "H -0.050 3.743 0.255", "H -0.633 3.191 2.617", "H 3.354 1.013 -0.300", "H 3.500 1.497 -2.659", "H 2.488 -0.569 -1.933", "H 1.353 1.550 -1.568", "H -1.869 -2.139 1.428", "H 0.763 -2.101 0.248", "H -1.039 -3.162 0.626", "H 1.266 -0.367 1.575", "H 0.674 -3.005 -1.022"]}, "notes_on_the_results": {"doubts": ["The highest point of the climb is held point 1, and no saddle, so the barrier is only a rough one."]}, "run_times": ["search by a learned potential (OrbMol-v2) plus a model of solvation (25 atoms): 569 s on 32 vCPUs (AMD EPYC).", "convergence of saddles, with the descents to their ends, by B3LYP-D4 in C-PCM water, in PySCF, 6 runs (25 atoms): 139 to 973 s each on 8 vCPUs (AMD EPYC, Intel Xeon).", "relaxation of the lowest candidates by B3LYP-D4 in C-PCM water, in PySCF, 4 runs (15 to 25 atoms): 137 to 526 s each on 8 vCPUs (AMD EPYC, Intel Xeon).", "vibrations by B3LYP-D4 in C-PCM water, in PySCF, 7 runs (12 to 25 atoms): 90 to 1,028 s each on 16 vCPUs (AMD EPYC).", "def2-TZVPD single points in PySCF, in four functionals in SMD water, and in ωB97M-V also in C-PCM and a vacuum, 11 runs (2 to 25 atoms): 11 to 1,290 s each on 4 vCPUs (AMD EPYC, Intel Xeon).", "search by a learned potential (OrbMol-v2) plus a model of solvation, 3 runs (10 to 15 atoms): 43 to 170 s each on 16 vCPUs (AMD EPYC, Intel Xeon).", "relaxation of the lowest candidates by B3LYP-D4 in C-PCM water, in PySCF, 4 runs (2 to 12 atoms): 12 to 178 s each on 4 vCPUs (AMD EPYC, Intel Xeon).", "vibrations by B3LYP-D4 in C-PCM water, in PySCF, 3 runs (2 to 10 atoms): 7 to 75 s each on 4 vCPUs (AMD EPYC, Intel Xeon).", "search by a learned potential (OrbMol-v2) plus a model of solvation, 2 runs (2 to 5 atoms): 11 to 16 s each on 4 vCPUs (AMD EPYC).", "ωB97M-V/def2-QZVPPD single point in SMD water, in PySCF, 5 runs (25 atoms): 224 to 373 s each on 16 vCPUs (AMD EPYC, Intel Xeon).", "ωB97M-V/def2-QZVPPD single point in SMD water, in PySCF (15 atoms): 95 s on 8 vCPUs (AMD EPYC).", "ωB97M-V/def2-QZVPPD single point in SMD water, in PySCF (10 atoms): 50 s on 4 vCPUs (AMD EPYC)."]}